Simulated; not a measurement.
{"fragment": "CH2", "formula": "CH2", "covered_by": "(EtCp)*, 3 in the cell, or 1.9 a nm²", "abbreviations": {"EtCp": "ethylcyclopentadienyl, C7H9"}, "face": "Rh(111)", "about": "Part of a network of reactions for the thermal atomic layer deposition of Rh on itself. The slab was cut from the crystal at rev-vdW-DF2's lattice (a = 3.811 Å), and is 6.6 Å thick, with its lowest 50% of atoms held. In rev-vdW-DF2's tests of this slab with Cl, CO and an adatom, a finer k-mesh than the energies' moved an energy of adsorption by up to 0.01 eV (0.6%), a wider cell (where the site was the same) by 0.04 eV (2.1%), and more held layers by 0.06 eV (3.0%), where the percentages are of those energies' mean size. The clean slab has no moment in rev-vdW-DF2, but r²SCAN+rVV10 has a magnetic state that is 3 meV an atom lower, which isn't used.", "method": "Plane-wave PAW DFT in our DFT code. rev-vdW-DF2 made the structures and vibrations, from starts that learned potentials proposed, and r²SCAN+rVV10, optB88-vdW and RPBE are single points on those structures. optB88-vdW is close kin to rev-vdW-DF2, so their agreement shows little. RPBE has no dispersion, so it binds large fragments too weakly, to the slab and to each other. A star marks what is adsorbed. Energies are electronic, with no zero-point energy unless they say so. PET-MAD ran with D3 dispersion. The slab is Rh100, with its lowest 50 atoms held, in a cell of 1.57 nm² by 25 Å, with a dipole correction. Its k-mesh is 2×2 shifted for structures and 3×3 for energies, which are extrapolated from a Gaussian smearing of 0.2 eV. Each energy had a search for lower electronic states. rev-vdW-DF2's also tested for a magnet, and the other methods have spin only where it found one. In a bond or a structure the slab's atoms are marked (s) and the layer's (l), and z is from the slab's highest atom under the layer alone. Atoms count as bonded within 1.22 times the sum of their covalent radii plus 0.1 Å, and hollows of different stacking aren't told apart. Wavenumbers are with the slab held still, so by the reduced mass the stretch of a bond to one of its atoms is too low, by up to about half where that atom is much the lighter. The layer is held still too, so the stretch of a heavy atom's bond to one of its light atoms can be several times too low. The layer's copies are spectators, and whatever the equation names is added to them. Every structure has that same count, which stay whole on the slab but are arranged anew, and its energy is taken against the layer alone, as its own search arranged it, which needn't be the lowest way. What is added can squeeze the spectators into the rest of a small cell, which can cost more than on a wide face at this coverage. Only a metal atom that is added, bare or in a complex, may bond to spectators, and not if one of its ligands is their like. Any other bond to one counts as another species, and so as another step. Whether such a layer would form, or last at a process's temperature, isn't tested here.", "the_layer_alone_in_rev-vdW-DF2": {"copies_by_their_bonds": {"C to 1 Rh (×5)": 3}}, "known_errors": ["Against 9 binding energies of H, O and small molecules on Ru, Rh and Ir, derived from measurements, the mean absolute error was 0.33 eV (29% of the mean size) in rev-vdW-DF2, 0.49 (43%) in r²SCAN+rVV10, 0.33 (29%) in optB88-vdW and 0.29 (25%) in RPBE. In rev-vdW-DF2, all of them were too strong. RPBE's error is mostly that of NH₃ and two alkanes, which it binds too weakly or not at all. In rev-vdW-DF2, 7 differences between them of over 0.2 eV (0.61 on average) were 25% off, and 100% had the right sign. So rev-vdW-DF2 missed our pass mark (0.2 eV and 25%, with differences under 50% off and 85% right in sign). Trends between faces are barely tested. No measured case had a halogen, a precursor or a large ligand, or was on Mo or a compound.", "That check is of clean faces. Among spectators only two values were checked, water's binding among O on Ru and CO's barrier to burning among O on Rh (with 0.44 of a layer, against the measured 0.5), and the mean absolute error was 0.18 eV (20% of the mean size) in rev-vdW-DF2, 0.33 (37%) in r²SCAN+rVV10, 0.18 (21%) in optB88-vdW and 0.27 (30%) in RPBE. These are too few for a pass.", "A lower arrangement may exist. A fragment that is no step's reactant has seldom had such a start.", "Of 161 random states and tops on covered faces, a search twice as long from another seed found one lower by over 0.1 eV for 29 (18%), by 1.12 eV at most, and only a higher one for 25. It found one for 1 of the 2 that had none.", "In 14 random cases with no spin in the narrower cells, VASP's r²SCAN+rVV10 gave the saddles' heights over their two ends within 0.008 eV of this program's on average (1.0% of their mean size), and 0.04 eV at worst."], "search": "The learned potential PET-MAD relaxed 73 starts, and then 32 changes to the lowest. Some were set aside, as a spectator broke up (15 starts). Another learned potential relaxed the lowest again. DFT relaxed 4 of the proposed structures.", "reaction": "CH4(g) → CH2* + H2(g)", "its_energy_eV": {"covered": {"rev-vdW-DF2": 0.85, "r²SCAN+rVV10": 0.86, "optB88-vdW": 0.93, "RPBE": 1.06, "range": "0.21 eV, 23% of their mean size (0.08 eV without RPBE)", "signs": "agree"}, "clean": {"rev-vdW-DF2": 0.66, "r²SCAN+rVV10": 0.62, "optB88-vdW": 0.75, "RPBE": 1.19}}, "rise_from_the_clean_face_eV": {"rev-vdW-DF2": 0.18, "r²SCAN+rVV10": 0.25, "optB88-vdW": 0.18, "RPBE": -0.13, "range": "0.38 eV, 205% of their mean size (0.07 eV without RPBE)", "signs": "differ, but only by RPBE's"}, "in_rev-vdW-DF2": {"bonded": "C to 3 Rh; H to 1 Rh", "bonded_on_the_clean_face": "C to 3 Rh; H to 1 Rh", "bonds_to_the_slab_Å": {"C1–Rh(s)": [2.02, 2.02, 2.16], "H3–Rh(s)": [1.8]}, "own_bonds_Å": {"C1–H2": 1.11, "C1–H3": 1.22}, "bader_charge_e": -0.33, "bader_charges_e": {"C1": -0.37, "H2": 0.05, "H3": -0.01}, "work_function_eV": {"the_layer_alone": 3.77, "with_it": 3.77}, "wavenumbers_cm-1": "243 341 420 505 611 688 1486 1915 2915", "to_the_nearest_spectators_Å": ["H2–H(l) 2.66", "C1–H(l) 2.94", "H3–H(l) 2.98"], "structure_Å": "C1 0.00 0.00 1.18; H2 0.44 0.22 2.17; H3 -1.02 -0.55 1.55; Rh(s) -1.47 -0.83 -0.17; Rh(s) 1.25 -0.85 -0.15; Rh(s) -0.10 1.53 -0.14; H(l) 3.09 0.42 2.27; H(l) -0.71 2.46 2.62; H(l) 0.01 -3.27 2.23"}, "notes": ["Some of the clean face's values are from a cell of another width."], "run_times": ["a search for a fragment's layers with the learned potential PET-MAD (196 atoms): 5,414 s on 16 vCPUs (AMD EPYC).", "anneals by molecular dynamics, and relaxations with a learned potential, and not DFT (148 atoms): 151 s on one shared H100.", "relaxations with a learned potential, and not DFT, 2 runs (148 to 151 atoms): 2 to 3 s each on one shared H100.", "rev-vdW-DF2 relaxation of a slab in our DFT code, 9 runs (148 to 151 atoms): 280 to 1,531 s each on 16 vCPUs (AMD EPYC, Intel Xeon).", "rev-vdW-DF2 single point on a slab in our DFT code, with a search for lower electronic states, 4 runs (148 to 151 atoms): 108 to 1,848 s each on 16 vCPUs (AMD EPYC, Intel Xeon).", "a search for a fragment's poses with the learned potential PET-MAD (103 atoms): 227 s on 16 vCPUs (Intel Xeon).", "a search for a fragment's poses among spectators with the learned potential PET-MAD (151 atoms): 747 s on 16 vCPUs (Intel Xeon).", "r²SCAN+rVV10 single point on a slab in our DFT code, with a search for lower electronic states, 2 runs (148 to 151 atoms): 416 to 562 s each on 16 vCPUs (AMD EPYC).", "optB88-vdW single point on a slab in our DFT code, with a search for lower electronic states, 2 runs (148 to 151 atoms): 185 to 272 s each on 16 vCPUs (AMD EPYC, Intel Xeon).", "RPBE single point on a slab in our DFT code, with a search for lower electronic states, 2 runs (148 to 151 atoms): 116 to 149 s each on 16 vCPUs (AMD EPYC).", "rev-vdW-DF2 force constants of an adsorbate by finite differences in our DFT code (151 atoms): 689 s on 16 vCPUs (AMD EPYC)."]}